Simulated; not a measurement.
{"formula": "Zr4Nb2C3As3", "space_group": "C2/c", "property": "electric field gradients and quadrupole couplings", "method": {"name": "r²SCAN", "program": "dft", "known_error": "In our tests on 74 crystals, 83 quadrupole couplings of various elements lay typically 10% from the measured ones, and within 25% four times in five, though small ones can be far off."}, "notes": ["The gradients are for atoms at rest. Vzz is the tensor's principal value of largest size. A coupling is the size of eQVzz/h, for the isotope's tabulated quadrupole moment Q (Stone, IAEA, INDC(NDS)-0833, 2021). A site's number counts its element's sites in the structure's order."], "caution": "Some of these results are doubtful; see the notes after them.", "structure": {"cell": {"a": 10.272, "b": 5.937, "c": 12.807, "beta": 105.49}, "sites": [["Zr", "8f", 0.1173, 0.0809, 0.1015], ["Zr", "8f", 0.2149, 0.0845, 0.3985], ["Nb", "8f", 0.0536, 0.4157, 0.9078], ["C", "4c", 0.25, 0.25, 0], ["C", "8f", 0.082, 0.2541, 0.5], ["As", "4e", 0, 0.9024, 0.25], ["As", "8f", 0.1596, 0.4238, 0.2496]], "relaxed_in": "r²SCAN", "starting_structure": "a calculated one from the Open Quantum Materials Database"}, "values": {"sites": {"Zr1": {"Vzz_1e21_V_per_m2": -1.82, "asymmetry": 0.77, "isotope": "91Zr", "quadrupole_coupling_size_MHz": 7.73, "highest_NQR_line_MHz": 2.12}, "Zr2": {"Vzz_1e21_V_per_m2": -1.79, "asymmetry": 0.62, "isotope": "91Zr", "quadrupole_coupling_size_MHz": 7.62, "highest_NQR_line_MHz": 2.14}, "Nb": {"Vzz_1e21_V_per_m2": 2.58, "asymmetry": 0.49, "isotope": "93Nb", "quadrupole_coupling_size_MHz": 19.9, "highest_NQR_line_MHz": 3.26}, "C1": {"Vzz_1e21_V_per_m2": 0.21, "asymmetry": 0.17}, "C2": {"Vzz_1e21_V_per_m2": 0.22, "asymmetry": 0.47}, "As1": {"Vzz_1e21_V_per_m2": 5.42, "asymmetry": 0.14, "Vzz_axis": "along b", "isotope": "75As", "quadrupole_coupling_size_MHz": 40.7, "highest_NQR_line_MHz": 20.4}, "As2": {"Vzz_1e21_V_per_m2": 5.53, "asymmetry": 0.21, "Vzz_axis": "at 46° to its shortest bond (to Nb)", "isotope": "75As", "quadrupole_coupling_size_MHz": 41.6, "highest_NQR_line_MHz": 21.0}}}, "ground_state": {"method": "r²SCAN", "program": "dft", "energy_above_hull_meV_per_atom": 33, "magnetic_order": "none"}, "notes_on_the_results": {"notes": ["By Löwdin's projections, As1's p orbital along the axis of Vzz holds 1.22 electrons, and the two across it 1.29 each on average; As2's p orbital along the axis of Vzz holds 1.22 electrons, and the two across it 1.29 each on average. These counts move charge from anions to cations, so they compare only between sites with like neighbours, and to about 0.03 electron. In our tests an imbalance of under 0.2 electron followed the gradient poorly.", "At Zr1, Zr2, Nb, C1 and C2, a coarser mesh of k-points may change the gradient by up to a quarter, or by 0.04 × 10²¹ V/m² where it is small."]}, "run_times": {"this_property": ["r²SCAN single point with electric field gradients, 2 runs (24 atoms): 25 s (300 k-points) and 30 s (480 k-points) on 16 vCPUs (AMD EPYC).", "r²SCAN single point (24 atoms, 300 k-points): 50 s on 16 vCPUs (Intel Xeon).", "Together these used 28 vCPU-minutes."]}}